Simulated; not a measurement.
{"formula": "CuTi4S8", "space_group": "R-3m", "property": "plasma frequency and Fermi velocity", "method": {"name": "r²SCAN", "program": "The DFT code and BoltzTraP2 26.3.1", "known_error": "In our tests on 28 metals, its plasma frequencies missed the measured ones by 13% in the median and were mostly too high, most of all in the magnets Fe and FeSn, at 1.7 and 2.6 times the measured."}, "notes": ["BoltzTraP2 interpolated the bands from 670 irreducible k-points. The sums over the Fermi surface are at 300 K, without spin–orbit coupling. The plasma frequency is Drude's, unscreened. All electrons are taken to have one mean free path λ, which isn't calculated. Correlations that make electrons heavier are left out."], "structure": {"cell": {"a": 6.836, "c": 17.998}, "sites": [["Cu", "3a", 0, 0, 0], ["Ti", "3b", 0, 0, 0.5], ["Ti", "9d", 0.5, 0, 0.5], ["S", "6c", 0, 0, 0.2449], ["S", "18h", 0.166, 0.834, 0.0871]], "relaxed_in": "r²SCAN", "starting_structure": "a calculated one from the Alexandria database"}, "values": {"plasma_frequency_eV": 2.06, "rms_fermi_velocity_1e5_m_per_s": 2.5, "resistivity_times_mean_free_path_1e-16_ohm_m2": 30.2, "lowest_plasma_frequency_eV": 0.81, "highest_plasma_frequency_eV": 2.46, "resistivity_times_mean_free_path_along_best_axis_1e-16_ohm_m2": 21.5, "resistivity_times_mean_free_path_along_worst_axis_1e-16_ohm_m2": 160}, "ground_state": {"method": "r²SCAN", "program": "dft", "energy_above_hull_meV_per_atom": 71, "magnetic_order": "none"}, "notes_on_the_results": {"notes": ["The plasma frequency is 2.46 eV in the ab plane and 0.81 along c, with a root mean square of 2.06. On their own k-mesh, these sums have 0.49 states per eV and atom at the Fermi level.", "The resistivity times λ is 21.5 × 10⁻¹⁶ Ω m² in the ab plane and 160 along c, with a harmonic mean of 30.2.", "The remaining notes are on the crystal's structure and ground state.", "The crystal lies 71 meV per atom above another structure of this formula, one built by analogy with a form of CuZr₄S₈, in space group F-43m."]}, "run_times": {"this_property": ["r²SCAN single point with band energies, 7 runs (13 atoms, 6×6×6 k-mesh): from 9 s (bands at 111 k-points) to 41 s (bands at 670 k-points) on 16 vCPUs, summing to 2.4 min.", "BoltzTraP2, band interpolation and Boltzmann transport, 4 runs (13 atoms, 7 bands): from 2 s (44 irreducible k-points) to 6 s (670 irreducible k-points) on 4 vCPUs (AMD EPYC), summing to 13 s.", "Together these used 40 vCPU-minutes."]}}